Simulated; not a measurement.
{"formula": "Ru2AlSi", "space_group": "P4/mmm", "property": "electric field gradients and quadrupole couplings", "method": {"name": "r²SCAN", "program": "dft", "known_error": "In our tests on 74 crystals, 83 quadrupole couplings of various elements lay typically 10% from the measured ones, and within 25% four times in five, though small ones can be far off."}, "notes": ["The gradients are for atoms at rest. Vzz is the tensor's principal value of largest size. A coupling is the size of eQVzz/h, for the isotope's tabulated quadrupole moment Q (Stone, IAEA, INDC(NDS)-0833, 2021)."], "caution": "Some of these results are doubtful; see the notes after them.", "values": {"sites": {"Ru": {"Vzz_1e21_V_per_m2": -0.29, "asymmetry": 0.0, "isotope": "101Ru", "quadrupole_coupling_size_MHz": 3.26, "highest_NQR_line_MHz": 0.978}, "Al": {"Vzz_1e21_V_per_m2": 0.65, "asymmetry": 0.0, "Vzz_axis": "along c", "isotope": "27Al", "quadrupole_coupling_size_MHz": 2.3, "highest_NQR_line_MHz": 0.691}, "Si": {"Vzz_1e21_V_per_m2": -0.66, "asymmetry": 0.0}}}, "structure": {"cell": {"a": 2.934, "c": 5.906}, "sites": [["Ru", "2g", 0, 0, 0.2628], ["Al", "1c", 0.5, 0.5, 0], ["Si", "1d", 0.5, 0.5, 0.5]], "relaxed_in": "r²SCAN", "starting_structure": "a calculated one from the Open Quantum Materials Database"}, "ground_state": {"method": "r²SCAN", "program": "dft", "energy_above_hull_meV_per_atom": 0, "magnetic_order": "none"}, "notes_on_the_results": {"notes": ["By Löwdin's projections, Al's p orbital along the axis of Vzz holds 0.70 electrons, and the two across it 0.73 each on average. These counts move charge from anions to cations, so they compare only between sites with like neighbours, and to about 0.03 electron. In our tests an imbalance of under 0.2 electron followed the gradient poorly.", "At Ru and Si, a coarser mesh of k-points may change the gradient by up to a quarter, or by 0.04 × 10²¹ V/m² where it is small."]}, "run_times": {"this_property": ["r²SCAN single point with electric field gradients (4 atoms, 18,772 k-points): 12 s on 16 vCPUs (AMD EPYC).", "r²SCAN single point with electric field gradients (4 atoms, 7,938 k-points): 18 s on 4 vCPUs (AMD EPYC).", "r²SCAN single point (4 atoms, 4,096 k-points): 14 s on 4 vCPUs (AMD EPYC).", "Together these used 5.3 vCPU-minutes."]}}